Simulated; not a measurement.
{"formula": "KPbSnBr5", "space_group": "C2/c", "property": "electric field gradients and quadrupole couplings", "method": {"name": "r²SCAN+rVV10", "program": "dft", "known_error": "In our tests on 74 crystals, 83 quadrupole couplings of various elements lay typically 10% from the measured ones, and within 25% four times in five, though small ones can be far off."}, "notes": ["The gradients are for atoms at rest. Vzz is the tensor's principal value of largest size. A coupling is the size of eQVzz/h, for the isotope's tabulated quadrupole moment Q (Stone, IAEA, INDC(NDS)-0833, 2021). A site's number counts its element's sites in the structure's order.", "Spin–orbit coupling is left out, which can move the gradients at and beside Pb and Sn. In our tests it moved some heavy elements' by next to nothing, and Bi's in Bi₂Se₃ by over half.", "We haven't compared a gradient at Pb with measurement, so the known error doesn't cover it.", "The remaining notes are on the crystal's structure and ground state.", "Without spin–orbit coupling, the gap in r²SCAN+rVV10 of a halide of Tl or Pb is typically about 10% too narrow.", "With spin–orbit coupling a gap in r²SCAN+rVV10 is usually too narrow, so it needn't be nearer the real one than the gap without."], "structure": {"cell": {"a": 10.674, "b": 11.626, "c": 10.318, "beta": 112.97}, "sites": [["K", "4e", 0, 0.0906, 0.25], ["Pb", "4c", 0.25, 0.25, 0], ["Sn", "4e", 0, 0.506, 0.25], ["Br", "4e", 0, 0.8106, 0.25], ["Br", "8f", 0.0132, 0.3361, 0.0714], ["Br", "8f", 0.2038, 0.0107, 0.0893]], "relaxed_in": "r²SCAN+rVV10", "starting_structure": "a calculated one from the Alexandria database"}, "values": {"sites": {"K": {"Vzz_1e21_V_per_m2": 1.36, "asymmetry": 0.09, "isotope": "39K", "quadrupole_coupling_size_MHz": 1.98, "highest_NQR_line_MHz": 0.992}, "Pb": {"Vzz_1e21_V_per_m2": 14.5, "asymmetry": 0.51}, "Sn": {"Vzz_1e21_V_per_m2": -6.91, "asymmetry": 0.69}, "Br1": {"Vzz_1e21_V_per_m2": 21.0, "asymmetry": 0.53, "Vzz_axis": "at 15° to its shortest bond (to Pb)", "isotope": "79Br", "quadrupole_coupling_size_MHz": 157, "highest_NQR_line_MHz": 82.0}, "Br2": {"Vzz_1e21_V_per_m2": 21.0, "asymmetry": 0.23, "Vzz_axis": "at 13° to its shortest bond (to Sn)", "isotope": "79Br", "quadrupole_coupling_size_MHz": 157, "highest_NQR_line_MHz": 79.2}, "Br3": {"Vzz_1e21_V_per_m2": -9.0, "asymmetry": 0.4, "Vzz_axis": "at 88° to its shortest bond (to Sn)", "isotope": "79Br", "quadrupole_coupling_size_MHz": 67.2, "highest_NQR_line_MHz": 34.5}}}, "ground_state": {"method": "r²SCAN+rVV10", "program": "dft", "energy_above_hull_meV_per_atom": 77, "magnetic_order": "none"}, "notes_on_the_results": {"notes": ["By Löwdin's projections, Br1's p orbital along the axis of Vzz holds 1.67 electrons, and the two across it 1.90 each on average; Br2's p orbital along the axis of Vzz holds 1.63 electrons, and the two across it 1.89 each on average; Br3's p orbital along the axis of Vzz holds 1.92 electrons, and the two across it 1.78 each on average. These counts move charge from anions to cations, so they compare only between sites with like neighbours, and to about 0.03 electron. In our tests such counts followed large changes of a gradient, but not always those of about 10%."]}, "run_times": {"this_property": ["r²SCAN+rVV10 single point with electric field gradients (16 atoms, 96 k-points): 16 s on 16 vCPUs (Intel Xeon).", "r²SCAN+rVV10 single point (16 atoms, 96 k-points): 27 s on 16 vCPUs (Intel Xeon).", "Together these used 11 vCPU-minutes."]}}